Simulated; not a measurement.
{"formula": "MgHfNiIr", "space_group": "F-43m", "property": "Bader charges", "method": {"name": "r²SCAN, with Bader's analysis of the density", "program": "our DFT code", "known_error": "In our tests on over 100 crystals, our DFT code's and VASP's mean charges of an element differed by 0.01 e in the median, and by about 0.3 e at most, in perchlorates, where our DFT code's match a calculation with all the electrons."}, "notes": ["A Bader charge is not an oxidation state: in a salt it's usually smaller, and in an alloy it also counts how the atoms share the space.", "Our own script averages the atoms' charges, and gives any maximum of the density on a bond between two like atoms of a non-metal or metalloid to those atoms.", "Electrons between the atoms, as in an electride, count as an atom's unless the density has a maximum there.", "The values leave out spin–orbit coupling."], "values": {"mean_charges_e": {"Mg": 1.6, "Hf": 1.65, "Ni": -0.86, "Ir": -2.39}, "mean_basin_volumes_Å3": {"Mg": 5.1, "Hf": 13.0, "Ni": 16.8, "Ir": 27.1}}, "structure": {"cell": {"a": 6.279}, "sites": [["Mg", "4a", 0, 0, 0], ["Hf", "4b", 0.5, 0.5, 0.5], ["Ni", "4c", 0.25, 0.25, 0.25], ["Ir", "4d", 0.75, 0.75, 0.75]], "relaxed_in": "r²SCAN", "starting_structure": "a calculated one from the Alexandria database"}, "ground_state": {"method": "r²SCAN", "program": "our DFT code", "energy_above_hull_meV_per_atom": 18, "magnetic_order": "none"}, "run_times": {"this_property": ["Our DFT code, r²SCAN single point with Bader charges (4 atoms, 15×15×15 k-mesh): 17 s on 4 vCPUs (AMD EPYC)."]}}